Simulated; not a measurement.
{"title": "First ligand exchange, on hydroxylated monoclinic HfO₂(-111), with 2.3 terminal OH and 2.3 bridging OH per nm²: CoCp(CO)₂ binds at O–H and loses Cp as CpH", "sort": "first ligand exchange", "process": "Steps of this sort occur in a precursor's half-cycle of atomic layer deposition. These molecules and this surface are one of many combinations that were calculated for comparison, and need not be a working process.", "equation": "O–H* + CoCp(CO)₂ → O–Co(CO)₂* + CpH", "notation": "A star marks what is bound to the surface. Cp is cyclopentadienyl and CO is carbonyl.", "surface": "hydroxylated monoclinic HfO₂(-111), with 2.3 terminal OH and 2.3 bridging OH per nm²", "molecules": ["CoCp(CO)₂, dicarbonyl(cyclopentadienyl)cobalt", "CpH, cyclopentadiene"], "series": [{"series": "on several surfaces: CoCp(CO)₂ binds at X–H and loses Cp as CpH", "what_changes": "the surface", "here": "hydroxylated monoclinic HfO₂(-111), with 2.3 terminal OH and 2.3 bridging OH per nm²"}, {"series": "on hydroxylated monoclinic HfO₂(-111), with 2.3 terminal OH and 2.3 bridging OH per nm²: a precursor of Co binds at O–H and loses Cp as CpH", "what_changes": "the rest of the precursor", "here": "CoCp(CO)₂"}], "method": {"slab": "The slab was cut from the bulk crystal, with 3 trilayers, of which the lowest is held. Water was split on it, at places that were sought with the learned potential PET-MAD and ranked in r²SCAN+rVV10. Its back has the same ending, which is held too. The cell has r²SCAN+rVV10's own lattice constants. A terminal OH can lean over to bridge two Hf at almost no change of energy, so an adsorbate can move it. On the like face of ZrO₂ every OH is bridging. For this record DFT relaxed all but the 45 held atoms of the slab's 126 (Hf₃₆H₁₂O₇₈), in a periodic cell of 11.87 by 12.09 Å at 114° (1.31 nm²) that is 27.5 Å high.", "dft": "Plane-wave PAW DFT in our DFT code, with a cutoff of 540 eV (around which the plane waves fade out), the Γ point alone, Gaussian smearing of 0.01 eV and a dipole correction. Each gas is one molecule in a box, at the same cutoff. Structures were converged on r²SCAN+rVV10's own forces, to 0.03 eV/Å unless a doubt says otherwise, by our optimiser, in which a learned potential only chooses the next point. Each energy is then a single point with a search for lower electronic states, magnetic ones included. The values in HSE06-D3(BJ), rev-vdW-DF2, RPBE and ωB97M-V are such single points on r²SCAN+rVV10's structures, and not those methods' own minima or saddles. RPBE has no dispersion term, so can put a state that dispersion binds, as it does a large adsorbed molecule, far too high.", "search": "Paths were searched with the potential PET-MAD (PET-MAD-S 1.6, learned from r²SCAN without spin), with D3(BJ) added. From 26 choices of reacting atoms it relaxed 213 poses with the bonds half made, tried to climb from 32 of them to saddles, and drove the bonds from 20 other starts, and found 40 paths, repeats included. The choices were of these sorts: at an OH bonded to one Hf, with that group's own hydrogen; at an OH bonded to two Hf, with that group's own hydrogen; at an OH bonded to two Hf, with the proton of a neighbour, an OH bonded to one Hf; at an OH bonded to one Hf, with the proton of a neighbour, an OH bonded to two Hf; at an O atom bonded to three Hf, with the proton of a neighbour, an OH bonded to two Hf; at an O atom bonded to three Hf, with the proton of a neighbour, an OH bonded to one Hf; at an OH bonded to one Hf, with that group's own hydrogen, from a start that also touches an O atom bonded to three Hf; at an OH bonded to two Hf, with that group's own hydrogen, from a start that also touches an OH bonded to one Hf; and 2 more. A second learned potential made 178 further searches for saddles and relaxed 200 poses of the adsorbed gas. The path that is given began as the second potential's proposal. 6 of the lowest paths were then tried in DFT. Each saddle has a negative curvature in DFT, and was followed down on both sides. A lower path, or another reaction altogether, may exist. Any barrier between the gas and the path's start wasn't searched for in DFT.", "zero_point_terms": "They are harmonic, from the vibrations of 17 atoms at and around the reacting bonds, with all the others held. Each is for r²SCAN+rVV10's own states, and needn't suit a method whose value is between others. None is given for a value whose free molecule isn't wholly among those atoms.", "warnings": "The optimiser's points go through the program's interface for dynamics, which can warn of a trajectory's energy whenever the search jumps to an unrelated structure. A real change of electronic state at a given structure shows against its single point, and is then listed as a doubt."}, "known_errors": ["This sort of step missed our check against measurements. Against 4 measured apparent activation energies, of silanes with silica's OH and of water with Al–CH₃, with zero-point terms added, r²SCAN+rVV10 was off by 0.27 eV on average (31% of their mean size), and too low in 2. On the same structures the error was 0.26 eV (30%) in HSE06-D3(BJ), 0.28 eV (33%) in rev-vdW-DF2, 0.48 eV (56%) in RPBE. Of 5 differences over 0.3 eV between those cases, r²SCAN+rVV10 had the right sign in 3, and was off by 0.45 eV (55%) on average. One reference was measured in supercritical CO₂, and one is our slope through two measured rates. No barrier of a metal precursor, or on a nitride, was checked. As a rough test of energies, one molecule's ligand exchanges in r²SCAN+rVV10 released this share of a whole cycle's measured heat, which includes the film's condensation: 72% for Al₂O₃.", "In 97 random steps of this kind, searched with one potential, a second search with twice the tries found a path more than 0.1 eV lower, or one with no barrier, in 16, where barriers averaged 0.9 eV. Three slower ones hadn't ended, and neither search can find a mechanism that wasn't among its routes.", "On our structures, mostly of non-metals, VASP's single points repeated 133 of r²SCAN+rVV10's barriers to 0.008 eV on average (1% of their mean size), and 159 reaction energies to 0.012 eV (1%). A finer k-mesh moved such values by under 0.01 eV on average (under 1%), and by 0.17 eV at most.", "Energies are electronic ones, extrapolated to no smearing, with no zero-point, thermal or entropy terms and no spin–orbit coupling. They hold for this slab and coverage, and the slab's size wasn't varied for this case."], "doubts": ["Some of these results are doubtful; see the notes after them."], "reacting_bonds": {"site_and_mechanism": "at an OH bonded to one Hf, with that group's own hydrogen, from a start that also touches an O atom bonded to three Hf", "bonds_to_form": ["H124–C129", "Co127–O121"], "bonds_to_break": ["O121–H124"], "pairs_that_the_search_drew_together": ["Co127–O109"], "bonds_free_to_break_or_stay": ["Co127–C128", "Co127–C129", "Co127–C130", "Co127–C131", "Co127–C132"]}, "outcome": "Two saddles were found on the path. The path's largest rise is from the adsorbed complex to the products apart.", "values": [{"quantity": "barrier", "definition": "The energy of saddle 1 less that of the adsorbed complex. It's the path's largest rise from a minimum to a later saddle. The path itself starts 0.26 eV above the latter, and no barrier between those two was calculated. In HSE06-D3(BJ), another of the path's saddles or minima gives a larger value, which is the one given.", "eV": {"r²SCAN+rVV10": 1.43, "HSE06-D3(BJ)": 1.38, "rev-vdW-DF2": 1.64, "RPBE": 1.99}, "agreement": "The slab's 3 methods with dispersion span 0.26 eV, or 18% of r²SCAN+rVV10's value.", "zero_point_term_to_add_eV": {"r²SCAN+rVV10": -0.1}}, {"quantity": "saddle's energy from the gas", "definition": "The energy of saddle 1 less that of the reactants apart. It's negative where the saddle lies below the gas's level. In HSE06-D3(BJ), another of the path's saddles or minima gives a larger value, which is the one given.", "eV": {"r²SCAN+rVV10": 0.37, "HSE06-D3(BJ)": 0.32, "rev-vdW-DF2": 0.87, "RPBE": 2.47}, "agreement": "The slab's 3 methods with dispersion agree on the sign, and span 0.55 eV, or 149% of r²SCAN+rVV10's value. RPBE, without dispersion, has the same sign as r²SCAN+rVV10."}, {"quantity": "reverse barrier, out of an earlier well", "definition": "The energy of saddle 1 less that of intermediate 1. It's the largest such rise on the way back from the path's end. In HSE06-D3(BJ), rev-vdW-DF2 and RPBE, another of the path's saddles or minima gives a larger value, which is the one given. Intermediate 1 comes before the step's own change is complete, and from the path's end back to it the largest rise is only 0.38 eV in r²SCAN+rVV10.", "eV": {"r²SCAN+rVV10": 0.53, "HSE06-D3(BJ)": 0.44, "rev-vdW-DF2": 0.68, "RPBE": 0.88}, "agreement": "The slab's 3 methods with dispersion span 0.24 eV, or 45% of r²SCAN+rVV10's value.", "zero_point_term_to_add_eV": {"r²SCAN+rVV10": -0.06}}, {"quantity": "largest rise", "definition": "Each method's own largest rise from one state to a later one, between the reactants and the products, among the states that it calculated. In r²SCAN+rVV10 it's from the adsorbed complex to the products apart.", "eV": {"r²SCAN+rVV10": 1.71, "HSE06-D3(BJ)": 1.65, "rev-vdW-DF2": 1.64, "RPBE": 2.47}, "agreement": "The slab's 3 methods with dispersion span 0.07 eV, or 4% of r²SCAN+rVV10's value.", "zero_point_term_to_add_eV": {"r²SCAN+rVV10": -0.08}}, {"quantity": "adsorption energy", "definition": "The energy of the adsorbed complex less that of the reactants apart. It's negative where the gas binds, before it reacts. Only places near the reacting sites were searched.", "eV": {"r²SCAN+rVV10": -1.06, "HSE06-D3(BJ)": -1.06, "rev-vdW-DF2": -0.77, "RPBE": 0.48}, "agreement": "The slab's 3 methods with dispersion agree on the sign, and span 0.29 eV, or 27% of r²SCAN+rVV10's value. RPBE, without dispersion, has the opposite sign to r²SCAN+rVV10."}, {"quantity": "reaction energy", "definition": "The energy of the products apart less that of the reactants apart. It's negative where the step releases energy. The surface after was relaxed from this path's end, and may not be in its lowest form.", "eV": {"r²SCAN+rVV10": 0.65, "HSE06-D3(BJ)": 0.6, "rev-vdW-DF2": 0.7, "RPBE": 1.16}, "agreement": "The slab's 3 methods with dispersion agree on the sign, and span 0.10 eV, or 15% of r²SCAN+rVV10's value. RPBE, without dispersion, has the same sign as r²SCAN+rVV10."}, {"quantity": "reaction energy to the lowest product found", "definition": "The same equation's energy, to the lowest product of a separate search over sites and conformers, which a learned potential proposed and DFT relaxed. No path to that product was calculated. This case's series take this value. Its route or site, before it relaxed: at an OH bonded to two Hf, with that group's own hydrogen, from a start that also touches an OH bonded to one Hf. In it O116 is bonded to Co127, Hf107 and Hf91; O122 is bonded to H125, Co127 and Hf98; Co127 is bonded to C140, C138, O116 and O122. Its total moment in r²SCAN+rVV10 is 2.0 μB, unlike that of the surface after the step. It's the lower of the two in r²SCAN+rVV10, but in rev-vdW-DF2 the product of the plain reaction energy lies lower.", "eV": {"r²SCAN+rVV10": 0.6, "HSE06-D3(BJ)": 0.19, "rev-vdW-DF2": 1.2, "RPBE": 1.17}, "agreement": "The slab's 3 methods with dispersion agree on the sign, and span 1.01 eV, or 168% of r²SCAN+rVV10's value. RPBE, without dispersion, has the same sign as r²SCAN+rVV10."}, {"quantity": "reaction energy before anything leaves", "definition": "The energy of the path's end less that of the reactants apart.", "eV": {"r²SCAN+rVV10": -0.05, "HSE06-D3(BJ)": -0.12, "rev-vdW-DF2": 0.18, "RPBE": 1.59}, "agreement": "The slab's 3 methods with dispersion disagree on the sign, and span 0.30 eV. RPBE, without dispersion, has the opposite sign to r²SCAN+rVV10."}, {"quantity": "desorption energy of what leaves", "definition": "The energy of the products apart less that of the path's end. It includes the surface's relaxation afterwards, and no barrier to it was searched for.", "eV": {"r²SCAN+rVV10": 0.7, "HSE06-D3(BJ)": 0.71, "rev-vdW-DF2": 0.52, "RPBE": -0.43}, "agreement": "The slab's 3 methods with dispersion agree on the sign, and span 0.19 eV, or 27% of r²SCAN+rVV10's value. RPBE, without dispersion, has the opposite sign to r²SCAN+rVV10.", "zero_point_term_to_add_eV": {"r²SCAN+rVV10": -0.04}}], "rate_constants": {"about": "log₁₀ of rates in s⁻¹ over one saddle at one site, by harmonic transition-state theory. Each takes its method's energies, and r²SCAN+rVV10's quantum vibrations of the atoms that the zero-point terms cover, with those under 50 cm⁻¹ raised to that. The spread is that of the methods with dispersion. It isn't the whole error, since tunnelling, other paths, anharmonic motion and the other atoms' entropy are left out. None is given where a barrier is too low for the theory, or from a molecule that the method binds by under 3kT. They haven't been checked against measurements, and aren't rates of growth or etching.", "tables": [{"of": "From the adsorbed complex over saddle 1. The molecule can desorb instead, so this doesn't rank gases by how readily they react. In HSE06-D3(BJ) another saddle or minimum gives a larger rise, so there the step is probably slower. The products lie above this saddle, so the whole step can be far slower.", "rates": [{"celsius": 100, "log10_per_second": {"r²SCAN+rVV10": -5.0, "HSE06-D3(BJ)": -1.3, "rev-vdW-DF2": -7.8, "RPBE": null}, "spread_in_decades": 6.5}, {"celsius": 200, "log10_per_second": {"r²SCAN+rVV10": -1.1, "HSE06-D3(BJ)": 1.8, "rev-vdW-DF2": -3.3, "RPBE": null}, "spread_in_decades": 5.1}, {"celsius": 300, "log10_per_second": {"r²SCAN+rVV10": 1.5, "HSE06-D3(BJ)": 3.9, "rev-vdW-DF2": -0.4, "RPBE": null}, "spread_in_decades": 4.3}, {"celsius": 400, "log10_per_second": {"r²SCAN+rVV10": 3.3, "HSE06-D3(BJ)": 5.3, "rev-vdW-DF2": 1.7, "RPBE": null}, "spread_in_decades": 3.6}]}, {"of": "Backwards from intermediate 1 over saddle 1. In HSE06-D3(BJ) and RPBE another saddle or minimum gives a larger rise, so there the step is probably slower.", "rates": [{"celsius": 100, "log10_per_second": {"r²SCAN+rVV10": 6.6, "HSE06-D3(BJ)": 8.9, "rev-vdW-DF2": 4.9, "RPBE": null}, "spread_in_decades": 4.0}, {"celsius": 200, "log10_per_second": {"r²SCAN+rVV10": 8.1, "HSE06-D3(BJ)": 9.9, "rev-vdW-DF2": 6.7, "RPBE": null}, "spread_in_decades": 3.2}, {"celsius": 300, "log10_per_second": {"r²SCAN+rVV10": 9.1, "HSE06-D3(BJ)": 10.6, "rev-vdW-DF2": 7.9, "RPBE": null}, "spread_in_decades": 2.7}, {"celsius": 400, "log10_per_second": {"r²SCAN+rVV10": 9.8, "HSE06-D3(BJ)": 11.0, "rev-vdW-DF2": 8.8, "RPBE": null}, "spread_in_decades": 2.2}]}]}, "notes": ["DFT's first path began with a bond already parted or formed, and the way there raised its top to +0.37 eV from the reactants apart in r²SCAN+rVV10. It then tried the proposed paths that start whole and whose saddles lay below that. That gave a path whose saddles and end reach +0.33 eV, and whose last energy, with any further reactions, is +0.65 eV. It was less sound or not clearly better, so this record gives the first. The first's last energy is +0.65 eV.", "HSE06-D3(BJ)'s values are less sure, since the program warned of saddle 1, intermediate 1, saddle 2, the path's end and the surface after the step (dispersion reference change).", "In rev-vdW-DF2 the atoms' moments differ much from r²SCAN+rVV10's in saddle 1.", "In RPBE the atoms' moments differ much from r²SCAN+rVV10's in saddle 1."], "states": {"about": "All of these are r²SCAN+rVV10's, unless a key names another method. An atom's number is its place in the cell, and a bonded neighbour is any atom within about 1.3 times the sum of the covalent radii, which at a saddle can be a mere contact. Energies count from the surface before the step, with any arriving gas far away. An imaginary wavenumber is from DFT's curvature along a direction that the optimiser's model gave, so its size is a lower limit. Stiff vibrations are the harmonic ones above 1300 cm⁻¹, of the atoms around the reacting bonds alone. Atoms' moments are Hirshfeld's. A slab's gap and edges are those of the whole thin slab at its k-points, surface states and underside included, so they aren't the material's own. Where a molecule has no bound empty level, its LUMO is a state of its box. The dipole is the whole cell's, and is positive where its positive end is on top.", "in_order": [{"state": "the surface before the step", "is": "a minimum", "lengths_Å": {"O121–H124": 0.96}, "stiff_vibrations_per_cm": [3841], "bonded_neighbours_Å": {"O109": "Hf107 2.16, Hf100 2.16, Hf97 2.19", "O121": "H124 0.96, Hf97 2.03", "H124": "O121 0.96"}, "bader_charges_e": {"O109": -1.38, "O121": -1.25, "H124": 0.57}, "gap_eV": {"r²SCAN+rVV10": 4.86, "HSE06-D3(BJ)": 5.98}, "band_edges_from_the_vacuum_eV": {"r²SCAN+rVV10": {"highest_filled": -7.01, "lowest_empty": -2.15}, "HSE06-D3(BJ)": {"highest_filled": -7.74, "lowest_empty": -1.76}}, "dipole_e_Å": 0.01}, {"state": "the arriving gas", "is": "a molecule of CoC₇H₅O₂", "lengths_Å": {"Co127–C128": 2.09, "Co127–C129": 2.05, "Co127–C130": 2.09, "Co127–C131": 2.09, "Co127–C132": 2.06}, "bonded_neighbours_Å": {"Co127": "C138 1.71, C140 1.71, C129 2.05, C132 2.06, C131 2.09, C128 2.09, C130 2.09", "C128": "H133 1.08, C132 1.42, C129 1.42, Co127 2.09", "C129": "H134 1.08, C128 1.42, C130 1.44, Co127 2.05", "C130": "H135 1.08, C131 1.40, C129 1.44, Co127 2.09", "C131": "H136 1.08, C130 1.40, C132 1.44, Co127 2.09", "C132": "H137 1.08, C128 1.42, C131 1.44, Co127 2.06"}, "bader_charges_e": {"Co127": 0.68, "C128": -0.09, "C129": -0.12, "C130": -0.1, "C131": -0.1, "C132": -0.12}, "homo_lumo_gap_eV": {"r²SCAN+rVV10": 3.02, "HSE06-D3(BJ)": 4.43}}, {"state": "the adsorbed complex", "is": "a minimum off the path, the lowest that was found with the gas whole, which may lie at another site", "energy_eV": -1.06, "lengths_Å": {"Co127–C128": 2.06, "Co127–C129": 2.1, "Co127–C130": 2.08, "Co127–C131": 2.08, "Co127–C132": 2.09, "O141–Hf107": 2.51, "C140–Hf107": 3.23}, "bonded_neighbours_Å": {"Hf107": "O83 2.03, O96 2.05, O85 2.14, O116 2.15, O109 2.17, O114 2.23, O141 2.51", "Co127": "C140 1.70, C138 1.73, C128 2.06, C131 2.08, C130 2.08, C132 2.09, C129 2.10", "C128": "H133 1.08, C129 1.43, C132 1.43, Co127 2.06", "C129": "H134 1.08, C130 1.41, C128 1.43, Co127 2.10", "C130": "H135 1.08, C129 1.41, C131 1.44, Co127 2.08", "C131": "H136 1.08, C132 1.41, C130 1.44, Co127 2.08", "C132": "H137 1.08, C131 1.41, C128 1.43, Co127 2.09", "C140": "O141 1.17, Co127 1.70", "O141": "C140 1.17, Hf107 2.51"}, "bader_charges_e": {"Hf107": 2.74, "Co127": 0.67, "C128": -0.13, "C129": -0.12, "C130": -0.12, "C131": -0.11, "C132": -0.09, "C140": 0.93, "O141": -1.25, "sum over the atoms from the gas": 0.02}, "gap_eV": {"r²SCAN+rVV10": 3.01, "HSE06-D3(BJ)": 4.3}, "dipole_e_Å": 0.53, "other_bonds_since_the_reactants": "Hf107–O141 formed"}, {"state": "the path's start", "is": "a minimum", "energy_eV": -0.8, "lengths_Å": {"H124–C129": 3.56, "Co127–O121": 4.12, "O121–H124": 0.96, "Co127–O109": 3.86, "Co127–C128": 2.1, "Co127–C129": 2.05, "Co127–C130": 2.09, "Co127–C131": 2.06, "Co127–C132": 2.11}, "other_bonds_since_the_reactants": "Hf100–O139 formed"}, {"state": "saddle 1", "is": "a saddle", "energy_eV": 0.37, "lengths_Å": {"H124–C129": 2.88, "Co127–O121": 2.97, "O121–H124": 0.96, "Co127–O109": 2.19, "Co127–C128": 2.97, "Co127–C129": 2.54, "Co127–C130": 2.09, "Co127–C131": 2.19, "Co127–C132": 2.79}, "angles_deg": {"O121–H124–C129": 82, "Co127–C129–H124": 84, "H124–O121–Co127": 127, "C128–Co127–O121": 65, "C129–Co127–O121": 63, "C130–Co127–O121": 96, "C131–Co127–O121": 115, "C132–Co127–O121": 90}, "imaginary_wavenumber_per_cm": 45, "bonded_neighbours_Å": {"O109": "Hf107 2.19, Hf100 2.20, Hf97 2.25, Co127 2.19", "O121": "H124 0.96, Hf97 2.04", "H124": "O121 0.96", "Co127": "C140 1.75, C138 1.76, C130 2.09, C131 2.19, O109 2.19", "C128": "H133 1.08, C132 1.40, C129 1.42", "C129": "H134 1.08, C128 1.42, C130 1.42", "C130": "H135 1.08, C129 1.42, C131 1.42, Co127 2.09", "C131": "H136 1.08, C130 1.42, C132 1.44, Co127 2.19", "C132": "H137 1.09, C128 1.40, C131 1.44, Hf107 2.68"}, "bader_charges_e": {"O109": -1.37, "O121": -1.24, "H124": 0.56, "Co127": 0.9, "C128": -0.07, "C129": -0.06, "C130": -0.16, "C131": -0.12, "C132": -0.22}, "moments_muB": {"cell": 2.0, "Co127": 1.56, "C132": 0.11}, "gap_eV": {"r²SCAN+rVV10": 1.09, "HSE06-D3(BJ)": 2.73}, "dipole_e_Å": 0.03, "other_bonds_since_the_reactants": "Hf107–C132 formed"}, {"state": "intermediate 1", "is": "a minimum", "energy_eV": -0.16, "lengths_Å": {"H124–C129": 2.01, "Co127–O121": 1.96, "O121–H124": 0.98, "Co127–O109": 1.98, "Co127–C128": 3.63, "Co127–C129": 3.38, "Co127–C130": 2.67, "Co127–C131": 2.46, "Co127–C132": 3.14}, "bonded_neighbours_Å": {"O109": "Co127 1.98, Hf107 2.19, Hf100 2.22, Hf97 2.23", "O121": "H124 0.98, Co127 1.96, Hf97 2.15", "H124": "O121 0.98", "Co127": "C138 1.72, C140 1.72, O121 1.96, O109 1.98", "C128": "H133 1.08, C129 1.40, C132 1.42", "C129": "H134 1.08, C128 1.40, C130 1.41", "C130": "H135 1.08, C131 1.41, C129 1.41", "C131": "H136 1.08, C130 1.41, C132 1.44", "C132": "H137 1.09, C128 1.42, C131 1.44, Hf107 2.57"}, "bader_charges_e": {"O109": -1.32, "O121": -1.24, "H124": 0.59, "Co127": 0.78, "C128": -0.07, "C129": -0.11, "C130": -0.08, "C131": -0.11, "C132": -0.26}, "gap_eV": {"r²SCAN+rVV10": 1.99, "HSE06-D3(BJ)": 3.56}, "dipole_e_Å": -0.07, "other_bonds_since_the_reactants": "Hf107–C132 formed"}, {"state": "saddle 2", "is": "a saddle", "energy_eV": 0.33, "lengths_Å": {"H124–C129": 1.31, "Co127–O121": 1.9, "O121–H124": 1.34, "Co127–O109": 1.94, "Co127–C128": 3.61, "Co127–C129": 3.28, "Co127–C130": 2.79, "Co127–C131": 2.7, "Co127–C132": 3.25}, "angles_deg": {"O121–H124–C129": 165, "Co127–C129–H124": 43, "H124–O121–Co127": 99, "C128–Co127–O121": 60, "C129–Co127–O121": 53, "C130–Co127–O121": 77, "C131–Co127–O121": 96, "C132–Co127–O121": 82}, "imaginary_wavenumber_per_cm": 966, "bonded_neighbours_Å": {"O109": "Co127 1.94, Hf107 2.17, Hf97 2.25, Hf100 2.25", "O121": "Co127 1.90, Hf97 2.04", "H124": "C129 1.31", "Co127": "C138 1.73, C140 1.73, O121 1.90, O109 1.94", "C128": "H133 1.08, C132 1.38, C129 1.45", "C129": "H134 1.08, H124 1.31, C130 1.45, C128 1.45", "C130": "H135 1.08, C131 1.38, C129 1.45", "C131": "H136 1.08, C130 1.38, C132 1.44", "C132": "H137 1.09, C128 1.38, C131 1.44"}, "bader_charges_e": {"O109": -1.32, "O121": -1.19, "H124": 0.39, "Co127": 0.79, "C128": -0.06, "C129": -0.17, "C130": -0.06, "C131": -0.08, "C132": -0.16}, "gap_eV": {"r²SCAN+rVV10": 2.38, "HSE06-D3(BJ)": 3.88}, "dipole_e_Å": -0.03}, {"state": "the path's end", "is": "a minimum", "energy_eV": -0.05, "lengths_Å": {"H124–C129": 1.1, "Co127–O121": 1.85, "O121–H124": 2.43, "Co127–O109": 1.92, "Co127–C128": 3.71, "Co127–C129": 3.39, "Co127–C130": 3.22, "Co127–C131": 3.46, "Co127–C132": 3.75}, "bonded_neighbours_Å": {"O109": "Co127 1.92, Hf107 2.17, Hf97 2.25, Hf100 2.28", "O121": "Co127 1.85, Hf97 1.97", "H124": "C129 1.10", "Co127": "C138 1.72, C140 1.74, O121 1.85, O109 1.92", "C128": "H133 1.08, C132 1.36, C129 1.49", "C129": "H124 1.10, H134 1.10, C128 1.49, C130 1.49", "C130": "H135 1.08, C131 1.35, C129 1.49", "C131": "H136 1.08, C130 1.35, C132 1.46", "C132": "H137 1.09, C128 1.36, C131 1.46"}, "bader_charges_e": {"O109": -1.32, "O121": -1.19, "H124": 0.08, "Co127": 0.81, "C128": -0.06, "C129": 0.0, "C130": -0.05, "C131": -0.03, "C132": -0.11}, "gap_eV": {"r²SCAN+rVV10": 3.0, "HSE06-D3(BJ)": 4.12}, "dipole_e_Å": 0.11}, {"state": "the surface after the step", "is": "a minimum", "lengths_Å": {"Co127–O121": 1.84, "Co127–O109": 1.92}, "bonded_neighbours_Å": {"O109": "Co127 1.92, Hf107 2.17, Hf97 2.26, Hf100 2.29", "O121": "Co127 1.84, Hf97 1.97", "Co127": "C138 1.72, C140 1.74, O121 1.84, O109 1.92"}, "bader_charges_e": {"O109": -1.33, "O121": -1.18, "Co127": 0.8}, "gap_eV": {"r²SCAN+rVV10": 2.98, "HSE06-D3(BJ)": 4.25}, "band_edges_from_the_vacuum_eV": {"r²SCAN+rVV10": {"highest_filled": -5.96, "lowest_empty": -2.99}, "HSE06-D3(BJ)": {"highest_filled": -6.77, "lowest_empty": -2.53}}, "dipole_e_Å": -0.18}, {"state": "the leaving gas", "is": "a molecule of C₅H₆", "lengths_Å": {"H124–C129": 1.1}, "bonded_neighbours_Å": {"H124": "C129 1.10", "C128": "H133 1.08, C132 1.35, C129 1.50", "C129": "H134 1.10, H124 1.10, C128 1.50, C130 1.50", "C130": "H135 1.08, C131 1.35, C129 1.50", "C131": "H136 1.08, C130 1.35, C132 1.46", "C132": "H137 1.08, C128 1.35, C131 1.46"}, "bader_charges_e": {"H124": 0.03, "C128": -0.05, "C129": 0.02, "C130": -0.05, "C131": -0.04, "C132": -0.04}, "homo_lumo_gap_eV": {"r²SCAN+rVV10": 4.15, "HSE06-D3(BJ)": 5.0}}]}, "structures": {"about": "Positions in Å of the reacting groups and the atoms that hold them, with the vacuum along +z. The slab is periodic in its plane, so two bonded atoms may be printed a cell apart. The minima and saddles are r²SCAN+rVV10's.", "the path's start": "Hf97 -3.59 9.30 14.81; Hf100 -1.12 6.88 14.88; Hf107 -0.59 10.83 15.03; O109 -1.53 8.94 15.31; O121 -3.74 8.96 16.81; H124 -4.57 9.20 17.23; Co127 -0.21 9.21 18.93; C128 -1.57 10.79 18.62; C129 -2.03 9.87 19.63; C130 -1.10 9.86 20.70; C131 -0.02 10.72 20.32; C132 -0.33 11.31 19.04; H133 -2.11 11.02 17.72; H134 -2.93 9.29 19.56; H135 -1.16 9.29 21.61; H136 0.87 10.90 20.89; H137 0.30 11.99 18.50; C138 -0.66 7.89 17.97; O139 -0.90 6.98 17.29; C140 1.44 8.78 18.76; O141 2.54 8.48 18.63", "saddle 1": "Hf97 -3.63 9.28 14.81; Hf100 -1.11 6.86 14.87; Hf107 -0.60 10.85 15.15; O109 -1.54 8.91 15.54; O121 -3.92 8.70 16.75; H124 -4.66 9.05 17.26; Co127 -1.11 8.39 17.63; C128 -2.25 11.11 18.00; C129 -2.53 10.06 18.91; C130 -1.30 9.52 19.37; C131 -0.26 10.14 18.63; C132 -0.86 11.16 17.80; H133 -2.99 11.74 17.53; H134 -3.50 9.76 19.25; H135 -1.18 8.85 20.21; H136 0.79 10.07 18.83; H137 -0.29 11.99 17.38; C138 -2.01 6.92 18.03; O139 -2.56 6.05 18.52; C140 0.50 7.73 17.78; O141 1.59 7.47 18.05", "saddle 2": "Hf97 -3.61 9.29 14.82; Hf100 -1.10 6.81 14.85; Hf107 -0.60 10.89 15.13; O109 -1.49 8.94 15.45; O121 -3.61 8.67 16.76; H124 -3.71 9.59 17.73; Co127 -1.85 8.05 17.14; C128 -2.78 11.46 17.89; C129 -3.46 10.45 18.69; C130 -2.42 9.69 19.33; C131 -1.20 10.07 18.80; C132 -1.43 11.19 17.91; H133 -3.28 12.26 17.38; H134 -4.43 10.64 19.14; H135 -2.58 8.90 20.05; H136 -0.23 9.72 19.11; H137 -0.64 11.84 17.54; C138 -2.43 6.77 18.13; O139 -2.83 5.88 18.73; C140 -0.23 7.70 17.62; O141 0.80 7.49 18.09", "the path's end": "Hf97 -3.64 9.28 14.85; Hf100 -1.09 6.81 14.84; Hf107 -0.59 10.89 15.10; O109 -1.50 8.96 15.49; O121 -3.67 8.60 16.70; H124 -3.49 9.96 18.71; Co127 -1.95 8.07 17.13; C128 -2.23 11.62 18.16; C129 -2.77 10.66 19.16; C130 -1.56 9.98 19.69; C131 -0.46 10.49 19.09; C132 -0.88 11.51 18.14; H133 -2.84 12.31 17.60; H134 -3.32 11.19 19.95; H135 -1.57 9.20 20.44; H136 0.56 10.20 19.26; H137 -0.18 12.15 17.59; C138 -2.54 6.96 18.30; O139 -2.95 6.17 19.03; C140 -0.33 7.76 17.67; O141 0.70 7.57 18.15"}, "notes_on_the_results": {"doubts": ["The total spin changes between the path's start and saddle 1. The crossing between the spin states wasn't calculated, and may lie higher or slow the step.", "The total spin changes between saddle 1 and intermediate 1. The crossing between the spin states wasn't calculated, and may lie higher or slow the step.", "In the adsorbed complex, from which the barrier counts, the gas is bonded to Hf107 and not to the reacting site. By the saddle that hold has given way to Hf100–Co127, and the value includes that change.", "The single point of saddle 1, whose energy is the one used, lies 0.10 eV below the run that made its structure, so the two are probably in different electronic states.", "The program warned of the electronic state or energy of saddle 1 (changed spin)."]}, "run_times": ["search for the step's paths with the learned potential PET-MAD and D3(BJ) (141 atoms): 7,361 s on 16 vCPUs (Intel Xeon).", "first guesses at the step's saddles with the learned potential PET-MAD and D3(BJ) (141 atoms): 551 s on 16 vCPUs (AMD EPYC).", "searches for saddles and their ends with a learned potential, and not DFT, 3 runs (141 atoms): 26 to 575 s each on one shared H100.", "turning groups about their bonds, with no energies: 4 s on 4 vCPUs (Intel Xeon).", "relaxations with a learned potential, and not DFT, 2 runs (130 to 141 atoms): 40 to 43 s each on one shared H100.", "checks of the proposed structures with the learned potential PET-MAD and D3(BJ), 2 runs (141 atoms): 83 to 745 s each on 8 vCPUs (AMD EPYC).", "r²SCAN+rVV10 relaxation in our DFT code, with the learned potential PET-MAD choosing the steps, 19 runs (126 to 141 atoms): 44 to 1,224 s each on 16 vCPUs (AMD EPYC, Intel Xeon).", "r²SCAN+rVV10 single point in our DFT code, with a search for lower electronic states, 38 runs (126 to 141 atoms): 99 to 1,727 s each on 16 vCPUs (AMD EPYC, AMD EPYC 9755, Intel Xeon, Intel Xeon 6975P-C, Intel Xeon Platinum 8488C).", "r²SCAN+rVV10 relaxation of a molecule in our DFT code, with the learned potential PET-MAD choosing the steps, 5 runs (11 to 15 atoms): 27 to 126 s each on 8 vCPUs (AMD EPYC, Intel Xeon).", "r²SCAN+rVV10 single point of a molecule in our DFT code, with a search for lower electronic states, 4 runs (11 to 15 atoms): 43 to 55 s each on 8 vCPUs (AMD EPYC, Intel Xeon).", "r²SCAN+rVV10 search for saddles and their ends in our DFT code, with the learned potential PET-MAD choosing the steps, 8 runs (141 atoms): 1,203 to 8,633 s each on 16 vCPUs (AMD EPYC, Intel Xeon).", "search for the lowest product with the learned potential PET-MAD and D3(BJ) (141 atoms): 583 s on 16 vCPUs (AMD EPYC).", "rev-vdW-DF2 single point in our DFT code, with a search for lower electronic states, 3 runs (126 to 141 atoms): 54 to 276 s each on 16 vCPUs (AMD EPYC, Intel Xeon).", "RPBE single point in our DFT code, with a search for lower electronic states, 3 runs (126 to 141 atoms): 48 to 424 s each on 16 vCPUs (AMD EPYC, Intel Xeon).", "HSE06-D3(BJ) single point in our DFT code, with a search for lower electronic states (130 atoms): 1,160 s on 16 vCPUs (AMD EPYC).", "ωB97M-V single point in our DFT code, with a search for lower electronic states (130 atoms): 3,220 s on 16 vCPUs (AMD EPYC).", "rev-vdW-DF2 single point of a molecule in our DFT code, with a search for lower electronic states, 3 runs (11 to 15 atoms): 26 to 46 s each on 8 vCPUs (AMD EPYC, Intel Xeon).", "RPBE single point of a molecule in our DFT code, with a search for lower electronic states, 3 runs (11 to 15 atoms): 12 to 31 s each on 8 vCPUs (AMD EPYC, AMD EPYC 9755, Intel Xeon).", "HSE06-D3(BJ) single point of a molecule in our DFT code, with a search for lower electronic states (15 atoms): 13 s on one H100.", "HSE06-D3(BJ) single point of a molecule in our DFT code, with a search for lower electronic states, 2 runs (11 atoms): 50 to 62 s each on 8 vCPUs (Intel Xeon).", "HSE06-D3(BJ) single point in our DFT code, with a search for lower electronic states (126 atoms): 24 s on one H200.", "rev-vdW-DF2 single points on 5 structures in our DFT code, with a search for lower electronic states (141 atoms): 771 s on 16 vCPUs (AMD EPYC 9755).", "RPBE single points on 5 structures in our DFT code, with a search for lower electronic states (141 atoms): 375 s on 16 vCPUs (AMD EPYC).", "HSE06-D3(BJ) single points on 5 structures in our DFT code, with a search for lower electronic states (141 atoms): 3,250 s on 16 vCPUs (AMD EPYC).", "r²SCAN+rVV10 force constants by finite differences in our DFT code, 12 runs (126 to 141 atoms): 342 to 10,076 s each on 16 vCPUs (AMD EPYC, Intel Xeon, Intel Xeon 6975P-C).", "r²SCAN+rVV10 force constants by finite differences in our DFT code, 3 runs (11 to 15 atoms): 421 to 467 s each on 8 vCPUs (AMD EPYC, Intel Xeon).", "HSE06-D3(BJ) single point in our DFT code, with a search for lower electronic states (141 atoms): 46 s on one H100.", "ωB97M-V single point in our DFT code, with a search for lower electronic states (141 atoms): 163 s on one H100.", "rev-vdW-DF2 single points on 6 structures in our DFT code, with a search for lower electronic states (141 atoms): 1,084 s on 16 vCPUs (Intel Xeon).", "RPBE single points on 6 structures in our DFT code, with a search for lower electronic states (141 atoms): 568 s on 16 vCPUs (AMD EPYC).", "HSE06-D3(BJ) single points on 6 structures in our DFT code, with a search for lower electronic states (141 atoms): 174 s on one H100."]}